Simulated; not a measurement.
{"formula": "Sr6BiAl(BO3)6", "space_group": "R-3", "property": "phonon spectrum", "method": {"name": "harmonic phonons by finite displacements in r²SCAN", "program": "The DFT code for the forces and phonopy 4.13 for the interpolation, with our own scripts for the force constants and sums", "known_error": "In our tests of r²SCAN on insulators without moments, the highest optical frequency at Γ, without any longitudinal shift, was typically 1.3% from the measured one (91 crystals) and the entropy at 298 K 1.2% (62), with nine in ten within about 6 and 4%, but one soft polar mode was 30% too low."}, "notes": ["The force constants are from frozen waves at 4 distinct wavevectors, on a superlattice that is at least 15 Å across.", "The LO–TO splitting is from Born charges and ε∞ found by perturbation theory with r²SCAN.", "The optical frequencies at Γ are without the shift of the longitudinal modes.", "The sums over the modes are given whether or not the crystal survives to each temperature, and leave out anharmonicity and thermal expansion.", "An instability between the calculated wavevectors could be missed, as could a weak one to a uniform strain.", "The Debye temperature is that of a Debye spectrum with the same mean frequency, and can lie far from the usual one, which rests on the sound waves.", "The dispersion's lines are in the reciprocal axes of the conventional cell, and run from Γ up to the wave that doubles the primitive cell. A point with * is interpolated, which is least sure for the lowest branches, and can make a real mode imaginary. At ζ = 0 the longitudinal modes have their shift for that direction. Only the lowest and the highest modes are listed, and … stands for the rest.", "Wavevectors q are in the reciprocal axes of the conventional cell. After ≡ comes the shortest equivalent one.", "The vibrations are calculated without spin–orbit coupling, which can shift them with such heavy atoms.", "The remaining notes are on the crystal's structure and ground state.", "With spin–orbit coupling a gap in r²SCAN is usually too narrow, so it needn't be nearer the real one than the gap without."], "structure": {"cell": {"a": 12.234, "c": 9.146}, "sites": [["Sr", "18f", 0.0419, 0.472, 0.3039], ["Bi", "3a", 0, 0, 0], ["Al", "3b", 0, 0, 0.5], ["B", "18f", 0.0572, 0.1914, 0.2471], ["O", "18f", 0.0073, 0.2619, 0.1965], ["O", "18f", 0.0322, 0.866, 0.1572], ["O", "18f", 0.0386, 0.1485, 0.3896]], "relaxed_in": "r²SCAN", "starting_structure": "a calculated one from the Materials Cloud three-dimensional crystals database, as copied in the data set Massive Atomic Diversity"}, "values": {"has_imaginary_modes": false, "highest_frequency_cm-1": 1378, "optical_frequencies_at_gamma_cm-1": [83, 83, 85, 87, 99, 101, 101, 107, 107, 110, 134, 134, 136, 145, 145, 146, 161, 170, 172, 172, 176, 176, 192, 192, 200, 200, 207, 211, 211, 217, 218, 218, 225, 227, 227, 232, 235, 235, 257, 259, 259, 266, 266, 295, 297, 323, 323, 329, 329, 339, 341, 341, 349, 395, 418, 435, 435, 584, 584, 584, 584, 588, 593, 605, 605, 605, 615, 622, 622, 745, 745, 750, 762, 762, 766, 926, 930, 930, 938, 938, 946, 1201, 1204, 1204, 1211, 1211, 1270, 1291, 1291, 1308, 1311, 1311, 1343], "highest_longitudinal_frequency_at_gamma_cm-1": 1354, "frequencies_at_zone_boundary_cm-1": {"q = (1/2, 0, 1/2)": [56, 66, 70, 72, 81, 85, 89, 91, 94, 110, 112, 117, 121, 123, 128, 129, 142, 149, 150, 151, 152, 157, 166, 176, 181, 187, 189, 194, 201, 201, 208, 210, 217, 220, 225, 229, 231, 235, 238, 244, 250, 251, 258, 271, 273, 284, 285, 317, 319, 324, 324, 336, 341, 341, 349, 362, 406, 429, 436, 448, 578, 583, 584, 590, 590, 595, 599, 606, 607, 620, 622, 625, 746, 747, 757, 762, 764, 765, 927, 927, 928, 940, 941, 944, 1193, 1196, 1226, 1231, 1241, 1266, 1278, 1296, 1300, 1320, 1329, 1370], "q = (0, 0, 3/2) ≡ (0, 1, 1/2)": [56, 56, 74, 74, 79, 89, 91, 98, 98, 106, 108, 108, 115, 115, 133, 133, 133, 140, 140, 158, 160, 160, 176, 176, 176, 177, 187, 196, 196, 206, 206, 211, 211, 219, 219, 225, 231, 231, 240, 240, 250, 257, 257, 261, 280, 297, 297, 311, 311, 332, 337, 341, 341, 346, 346, 351, 387, 438, 443, 443, 582, 582, 592, 592, 594, 597, 597, 597, 614, 616, 616, 627, 745, 745, 751, 766, 768, 768, 924, 924, 928, 943, 944, 944, 1201, 1201, 1217, 1224, 1224, 1247, 1297, 1297, 1298, 1321, 1321, 1373], "q = (0, 1/2, 1) ≡ (1/2, 1/2, 0)": [58, 67, 72, 74, 80, 84, 92, 94, 96, 107, 108, 111, 116, 124, 129, 131, 138, 144, 146, 158, 164, 164, 172, 176, 178, 183, 184, 186, 196, 199, 202, 203, 217, 221, 223, 227, 227, 238, 238, 249, 250, 258, 262, 273, 282, 289, 298, 309, 314, 320, 326, 332, 340, 343, 353, 355, 394, 419, 437, 459, 581, 583, 588, 589, 593, 596, 598, 605, 612, 614, 620, 623, 745, 747, 755, 763, 765, 770, 926, 929, 930, 938, 942, 944, 1194, 1203, 1210, 1213, 1230, 1272, 1289, 1292, 1300, 1319, 1324, 1375]}, "dispersion_cm-1": {"(ζ, 0, 0)": {"ζ = 0": [0, 0, 0, 83, 84, 85, 87, 99, 101, 101, 107, 109, 110, 134, 134, 136, 145, 146, 151, "…", 1291, 1291, 1308, 1311, 1343, 1351], "ζ = 3/4*": [59, 65, 67, 81, 85, 90, 91, 96, 97, 103, 105, 107, 119, 124, 125, "…", 1295, 1297, 1317, 1326, 1375], "ζ = 3/2": [58, 67, 72, 74, 80, 84, 92, 94, 96, 107, 107, 111, 116, 124, 129, "…", 1292, 1300, 1319, 1324, 1375]}, "(ζ, ζ, 0)": {"ζ = 0": [0, 0, 0, 83, 84, 85, 87, 99, 101, 101, 107, 109, 110, 134, 134, 136, 145, 146, 151, "…", 1291, 1291, 1308, 1311, 1343, 1351], "ζ = 1/3*": [49, 51, 73, 77, 84, 88, 93, 94, 97, 101, 107, 109, 118, 120, 129, "…", 1292, 1301, 1315, 1330, 1370], "ζ = 1/2": [58, 67, 72, 74, 80, 84, 92, 94, 96, 107, 107, 111, 116, 124, 129, "…", 1292, 1300, 1319, 1324, 1375]}, "(0, 0, ζ)": {"ζ = 0": [0, 0, 0, 83, 83, 85, 87, 101, 101, 102, 107, 107, 110, 134, 134, 136, 145, 145, 158, 161, 172, 172, 176, 176, "…", 1273, 1291, 1291, 1311, 1311, 1343, 1354], "ζ = 3/4*": [62, 62, 74, 83, 83, 85, 85, 89, 91, 111, 111, 111, 125, 125, 137, 140, 140, 144, 154, 154, 155, 158, "…", 1281, 1285, 1285, 1302, 1320, 1320, 1378], "ζ = 3/2": [56, 56, 74, 74, 79, 89, 91, 98, 98, 106, 108, 108, 115, 115, 133, 133, 133, 140, 140, 158, 160, 160, 176, "…", 1247, 1297, 1297, 1298, 1321, 1321, 1373]}}, "density_of_states": {"bin_width_cm-1": 100, "percent_of_modes": [9, 21, 19, 10, 4, 7, 6, 6, 0, 6, 0, 1, 7, 4]}, "mean_frequency_cm-1": 473, "mean_frequency_by_element_cm-1": {"Sr": 136, "Bi": 105, "Al": 401, "B": 900, "O": 467}, "debye_temperature_of_the_mean_frequency_K": 907, "widest_gap_cm-1": 245, "branch_groups": [{"branches": 56, "range_cm-1": [0, 362], "kinetic_energy_percent": {"O": 56, "Sr": 32}}, {"branches": 4, "range_cm-1": [387, 466], "kinetic_energy_percent": {"Al": 52, "O": 40}}, {"branches": 12, "range_cm-1": [578, 629], "kinetic_energy_percent": {"O": 90}}, {"branches": 6, "range_cm-1": [745, 770], "kinetic_energy_percent": {"B": 78, "O": 22}}, {"branches": 3, "range_cm-1": [924, 930], "kinetic_energy_percent": {"O": 98}}, {"branches": 3, "range_cm-1": [938, 946], "kinetic_energy_percent": {"O": 97}}, {"branches": 11, "range_cm-1": [1191, 1343], "kinetic_energy_percent": {"B": 73, "O": 27}}, {"branches": 1, "range_cm-1": [1351, 1378], "kinetic_energy_percent": {"B": 69, "O": 31}}], "zero_point_energy_meV_per_atom": 87.9, "vibrational_free_energy_meV_per_atom": {"50 K": 88, "100 K": 86, "200 K": 76, "298 K": 60, "600 K": -22, "1000 K": -182}, "vibrational_entropy_J_per_K_mol_atoms": {"50 K": 1.5, "100 K": 5.3, "200 K": 12.9, "298 K": 19.0, "600 K": 32.5, "1000 K": 44.1}, "isochoric_heat_capacity_J_per_K_mol_atoms": {"50 K": 3.2, "100 K": 8.1, "200 K": 13.7, "298 K": 16.9, "600 K": 21.6, "1000 K": 23.5}, "isochoric_specific_heat_at_298_K_J_per_g_K": 0.485, "mean_on_site_force_constant_N_per_m": {"Sr": 116, "Bi": 198, "Al": 285, "B": 618, "O": 301}, "rms_displacement_along_one_axis_at_298_K_Å": {"Sr": 0.087, "Bi": 0.078, "Al": 0.07, "B": 0.079, "O": 0.095}, "rms_displacement_along_one_axis_at_0_K_Å": {"Sr": 0.041, "Bi": 0.031, "Al": 0.044, "B": 0.053, "O": 0.06}, "rms_displacement_by_axis_at_298_K_Å": {"Sr": {"c": 0.087, "perpendicular to c": 0.087}, "Bi": {"c": 0.071, "perpendicular to c": 0.081}, "Al": {"c": 0.066, "perpendicular to c": 0.072}, "B": {"c": 0.076, "perpendicular to c": 0.08}, "O": {"c": 0.089, "perpendicular to c": 0.098}}}, "ground_state": {"method": "r²SCAN", "program": "dft", "energy_above_hull_meV_per_atom": 0, "magnetic_order": "none"}, "notes_on_the_results": {"notes": ["The zone's boundary is listed only where a wave doubles the cell. The softest mode there has 57% of its kinetic energy on Bi, 26% on Sr and 14% on O, and moves the atoms mostly perpendicular to c. Bi moves furthest.", "The remaining notes are on the crystal's structure and ground state.", "Without spin–orbit coupling, a wide gap in r²SCAN of an oxide of Bi is typically within about 10% of the measured edge of absorption."]}, "run_times": {"this_property": ["r²SCAN single point (32 atoms, 32 k-points): 23 s on 4 vCPUs (AMD EPYC).", "r²SCAN single point, 149 runs: from 10 s (32 atoms, 32 k-points) to 43 s (64 atoms, 16 k-points) on 16 vCPUs (AMD EPYC), summing to 68 min.", "r²SCAN DFPT permittivity and Born charges with their ground state (32 atoms, 3×3×3 k-mesh, further k-points of its own for the field's response): 20 s on 16 vCPUs (AMD EPYC).", "phonopy, phonon spectrum and thermal properties from given force constants (32 atoms): 14 s on 4 vCPUs (Intel Xeon).", "phonopy, phonon density of states from given force constants (32 atoms): 3 s on 4 vCPUs (Intel Xeon).", "phonopy, phonon dispersion from given force constants (32 atoms): 2 s on 4 vCPUs (Intel Xeon).", "Together these used 18 vCPU-hours."]}}